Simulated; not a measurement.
{"formula": "ScHf3Al8", "space_group": "P3m1", "property": "plasma frequency and Fermi velocity", "method": {"name": "r²SCAN", "program": "The DFT code and BoltzTraP2 26.3.1", "known_error": "In our tests on 28 metals, its plasma frequencies missed the measured ones by 13% in the median and were mostly too high, most of all in the magnets Fe and FeSn, at 1.7 and 2.6 times the measured."}, "notes": ["BoltzTraP2 interpolated the bands from 316 irreducible k-points. The sums over the Fermi surface are at 300 K, without spin–orbit coupling. The plasma frequency is Drude's, unscreened. All electrons are taken to have one mean free path λ, which isn't calculated. Correlations that make electrons heavier are left out."], "values": {"plasma_frequency_eV": 2.74, "rms_fermi_velocity_1e5_m_per_s": 3.54, "resistivity_times_mean_free_path_1e-16_ohm_m2": 24.9, "lowest_plasma_frequency_eV": 2.59, "highest_plasma_frequency_eV": 2.81, "resistivity_times_mean_free_path_along_best_axis_1e-16_ohm_m2": 23.2, "resistivity_times_mean_free_path_along_worst_axis_1e-16_ohm_m2": 29.3}, "structure": {"cell": {"a": 5.249, "c": 8.685}, "sites": [["Sc", "1a", 0, 0, 0], ["Hf", "1a", 0, 0, 0.3699], ["Hf", "1b", "1/3", "2/3", 0.4996], ["Hf", "1b", "1/3", "2/3", 0.8661], ["Al", "1c", "2/3", "1/3", 0.4343], ["Al", "1c", "2/3", "1/3", 0.9339], ["Al", "3d", 0.4958, 0.5042, 0.1862], ["Al", "3d", 0.8372, 0.1628, 0.6825]], "relaxed_in": "r²SCAN", "starting_structure": "a calculated one from the Alexandria database"}, "ground_state": {"method": "r²SCAN", "program": "dft", "energy_above_hull_meV_per_atom": 9, "magnetic_order": "none"}, "notes_on_the_results": {"notes": ["The plasma frequency is 2.81 eV in the ab plane and 2.59 along c, with a root mean square of 2.74. On their own k-mesh, these sums have 0.40 states per eV and atom at the Fermi level.", "The resistivity times λ is 23.2 × 10⁻¹⁶ Ω m² in the ab plane and 29.3 along c, with a harmonic mean of 24.9."]}, "run_times": {"this_property": ["r²SCAN single point with band energies, 5 runs (12 atoms, 288 k-points): from 9 s (bands at 54 k-points) to 30 s (bands at 320 k-points) on 16 vCPUs (AMD EPYC), summing to 1.8 min.", "BoltzTraP2, band interpolation and Boltzmann transport, 3 runs (12 atoms, 5 bands): from 3 s (54 irreducible k-points) to 4 s (316 irreducible k-points) on 4 vCPUs (AMD EPYC), summing to 10 s.", "Together these used 29 vCPU-minutes."]}}